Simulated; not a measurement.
{"formula": "SrCa2Ti2O7", "space_group": "I4/mmm", "property": "band gap under pressure", "method": {"name": "r²SCAN, from cells of slightly less and more volume with the shape and atoms relaxed, at 0 K", "program": "dft", "known_error": "In our tests of r²SCAN on nine mostly stiff crystals without moments, the gap's dE/d ln V was on average 1.0 eV from the measured one and its dE/dP 7 meV per GPa, though a soft crystal's error per GPa can be many times that."}, "notes": ["The remaining notes are on the crystal's structure and ground state.", "The gap in r²SCAN is typically 20 to 30% too narrow, by our tests."], "caution": "Some of these results are doubtful; see the notes after them.", "values": {"gap_slope_with_pressure_meV_per_GPa": 10.6, "gap_slope_with_log_volume_eV": -1.75, "least_direct_gap_slope_with_log_volume_eV": null, "hydrostatic_bulk_modulus_GPa": 165}, "structure": {"cell": {"a": 3.869, "c": 19.597}, "sites": [["Sr", "2a", 0, 0, 0], ["Ca", "4e", 0, 0, 0.1854], ["Ti", "4e", 0, 0, 0.3975], ["O", "2b", 0, 0, 0.5], ["O", "4e", 0, 0, 0.2998], ["O", "8g", 0, 0.5, 0.1013]], "relaxed_in": "r²SCAN", "starting_structure": "a calculated one, made by putting other elements into a structure from the Materials Project or the Crystallography Open Database and relaxing it with the learned potential PET-OMat"}, "ground_state": {"method": "r²SCAN", "program": "dft", "energy_above_hull_meV_per_atom": 21, "band_gap_eV": 2.26, "magnetic_order": "none"}, "notes_on_the_results": {"notes": ["With 2% less and more volume (steps of 0.02 in ln V), and the shape and atoms relaxed, the pressure changes by +3.45 and −3.16 GPa, which is a bulk modulus of 165 GPa. Each 1% of volume changes a by 0.34% and c by 0.32%.", "The r²SCAN gap changes by +34 meV when squeezed and by −36 meV when stretched, so dE/d ln V is −1.75 eV and dE/dP is 10.6 meV per GPa.", "The least direct gap changes by +19 meV when squeezed and by −30 meV when stretched. Those make no single slope. The squeezed side alone gives a dE/d ln V of −0.96 eV and the stretched side −1.52, and neither counts as a result."]}, "run_times": {"this_property": ["r²SCAN relaxation in a fixed cell, 5 runs (12 atoms, 256 k-points): from 6 s (1 step) to 12 s (6 steps) on 16 vCPUs (AMD EPYC), summing to 47 s.", "r²SCAN single point with band energies, 3 runs (12 atoms, bands at 29 k-points): from 10 s to 12 s (both of those: 72 k-points) on 4 vCPUs (AMD EPYC), summing to 32 s.", "Together these used 15 vCPU-minutes."]}}